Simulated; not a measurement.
{"material": "amorphous SiO₂/largely crystalline HfO₂ with an oxide layer of 75% Li and 25% Mo", "family": "dipole layers between amorphous silica and largely crystalline hafnia", "design": {"dopant": "Mo", "codopant": "Li", "share": 75}, "added_cations_1e14_per_cm2": {"Li": 5.44, "Mo": 1.81}, "method": "Learned potentials made this structure. NEP89 quenched the two films, and PET-MAD relaxed them, and then, with every mass set to 25 u, melted the middle of the stack at 5000 K, held it at 3200 K for 4.5 ps, cooled it to 1400 K in 9 ps and then to 100 K, and relaxed it. r²SCAN at 500 eV (PAW, Γ point, dipole correction) then relaxed it for up to 12 steps, towards 0.12 eV/Å. Atoms tagged 0 stayed where the potentials put them, and those tagged 2 moved as one body. The undoped stacks' and crystalline oxides' values were calculated beforehand in the DFT code, with the same PAW files. A threshold shift is the vacuum step of a blank, which is the same stack with a layer of HfO₂, less this stack's.", "check_against_measurements": "This method missed its check: for six elements, differences between mean shifts were 0.32 V off, where 0.25 was allowed and predicting no change gives 0.44. That supports a large change's direction, and not its size. The other quantities are unchecked. No measured shift was compared for Li. No measured shift was compared for Mo.", "limits": "There is no silicon channel, gate metal or fixed charge, and the layer was put at the interface by hand. The potentials have no explicit long-range electrostatics. PET-MAD's energies favour large dipoles more than r²SCAN's do, so it probably exaggerates differences between layers. The slab's free faces can set its gap. The melt's height is fixed by an assumed volume for each oxide, which the added thickness mostly repeats.", "note": "This is one small glass. Its step scatters from glass to glass by 0.6 to 1.2 V, depending on the layer, so only the mean of many is a prediction. A state's shares are as the DFT code divides it among the atoms, and another division would give other shares.", "zero_of_the_shifts": "The blank only adds HfO₂ to HfO₂, which should shift nothing, yet its vacuum step lies 0.26 ± 0.05 V from that of the stack with no layer, for an unknown cause. So the zero of these shifts is unsure by about that much, and those from the blank were mostly more negative than the measured ones.", "threshold_shift_of_all_cells_V": {"mean": -0.818, "standard_error": 0.082, "cells": 128, "mean_from_the_stack_with_no_layer": -0.553}, "r2SCAN": {"vacuum_step_hafnia_less_silica_eV": -0.819, "slab_gap_eV": 1.837, "highest_filled_state_shares": {"Si": 0.0, "O": 0.94, "Hf": 0.05, "Li": 0.0, "Mo": 0.0}, "lowest_empty_state_shares": {"Si": 0.02, "O": 0.39, "Hf": 0.0, "Li": 0.01, "Mo": 0.58}, "threshold_shift_V": -0.554, "largest_force_left_eV_per_angstrom": 0.079, "dopants": {"Li": {"effective_coordination_number": 3.4, "oxygen_bond_angstrom": 1.929, "share_of_its_oxygens_on_Si": 0.26, "share_of_its_oxygens_on_Hf": 0.74}, "Mo": {"effective_coordination_number": 4.03, "oxygen_bond_angstrom": 1.799, "share_of_its_oxygens_on_Si": 0.44, "share_of_its_oxygens_on_Hf": 0.33}}, "Si_O_Si_bridges": 43, "oxygens_on_one_Si": 10, "O_O_bonds": 0}, "structure_from_the_learned_potentials": {"cell_angstrom": [10.5, 10.5, 28.0], "elements": "Si Si Si O Si O Si O O O O Si Si Si Si O O Si O Si Si O O Si O Si O O Si O O Si O Si O Si Si O Si Si Si O O O O O O O O Si O O O O Si O O O O O O O O O O O O O O O O O O Hf Hf O O O O O O O O O Hf O O O O O O O O Hf O O O Hf O Hf O O Hf O Hf Hf Hf O O O Hf O O Hf Hf O O Hf O O Hf Hf O O O Hf Hf O O Hf Hf O Hf O O O O Hf Hf O O Hf O O Li Li Li Mo Li O O O O Mo O Li Li O O O O", "tags": "10111100011101110101110110100110100001000111000001010100100100000101011121111211211122212221211122121122112222222211222211212111121121211212122111111111111111111", "positions_angstrom": [[3.228, 6.906, 13.058], [4.583, 10.281, 6.118], [4.526, 6.125, 10.473], [1.27, 1.837, 11.819], [9.659, 9.348, 13.587], [8.278, 3.98, 10.117], [7.96, 3.932, 8.504], [3.571, 0.845, 5.36], [2.392, 4.998, 7.622], [3.216, 8.34, 13.796], [5.752, 6.816, 9.672], [8.282, 7.654, 11.649], [2.43, 1.911, 5.877], [3.537, 9.95, 13.536], [5.016, 2.955, 10.494], [2.771, 0.825, 9.762], [4.439, 0.126, 7.721], [0.046, 2.294, 12.814], [9.932, 1.533, 7.376], [7.815, 3.343, 11.553], [9.377, 10.007, 10.754], [4.34, 6.849, 11.913], [4.771, 2.489, 8.899], [2.69, 1.212, 11.325], [4.867, 4.557, 10.636], [3.667, 1.329, 8.523], [3.162, 6.36, 9.685], [2.744, 3.464, 5.449], [8.448, 7.494, 6.675], [9.31, 7.91, 12.896], [3.063, 10.314, 12.038], [3.612, 7.319, 6.405], [3.493, 5.816, 14.252], [7.721, 10.218, 5.937], [0.664, 5.128, 5.756], [2.115, 6.365, 8.454], [6.062, 6.389, 8.144], [6.462, 2.491, 11.092], [2.249, 4.91, 5.997], [8.604, 1.15, 8.23], [9.87, 1.815, 5.773], [3.872, 2.333, 11.487], [10.415, 8.976, 10.017], [8.966, 6.826, 10.437], [9.361, 3.34, 5.435], [0.924, 1.578, 5.308], [7.606, 2.42, 8.045], [9.434, 7.773, 7.953], [8.337, 8.736, 5.635], [10.02, 7.513, 9.407], [4.711, 6.505, 7.284], [0.853, 5.462, 15.337], [7.852, 10.403, 7.549], [7.995, 9.158, 11.053], [9.651, 4.77, 6.179], [9.295, 4.494, 7.752], [0.718, 6.474, 9.214], [6.132, 10.405, 5.591], [3.072, 6.178, 5.349], [7.348, 4.244, 12.823], [4.128, 8.732, 5.819], [7.008, 7.414, 7.369], [8.808, 6.131, 5.845], [6.715, 4.896, 8.133], [2.352, 7.602, 7.415], [10.04, 10.306, 12.246], [8.712, 0.802, 5.193], [1.783, 6.267, 12.613], [2.51, 1.845, 7.504], [9.035, 0.755, 9.766], [7.07, 6.799, 12.275], [9.051, 2.395, 12.141], [8.601, 1.706, 22.733], [3.19, 7.117, 18.667], [8.332, 10.308, 18.71], [1.609, 3.306, 17.016], [5.892, 10.187, 16.875], [8.571, 3.457, 20.779], [2.734, 0.403, 14.504], [8.552, 5.917, 14.763], [0.917, 8.692, 22.807], [4.279, 8.782, 19.168], [6.46, 1.702, 15.34], [2.005, 5.324, 18.574], [4.726, 5.194, 21.263], [8.605, 8.698, 22.743], [8.568, 10.445, 20.787], [9.416, 3.655, 16.999], [5.846, 3.448, 20.967], [3.356, 1.699, 22.745], [8.574, 6.956, 20.778], [4.519, 1.76, 19.119], [0.601, 6.951, 20.978], [2.987, 3.319, 18.62], [7.166, 1.428, 18.567], [9.611, 5.128, 19.112], [3.357, 8.689, 22.733], [7.315, 6.947, 22.359], [1.947, 1.718, 19.18], [9.981, 5.202, 21.264], [4.33, 3.59, 16.97], [7.326, 6.12, 17.546], [7.31, 3.452, 22.359], [3.322, 6.928, 20.785], [8.637, 7.085, 18.676], [2.846, 0.111, 18.598], [9.981, 8.697, 21.276], [3.316, 10.451, 20.788], [3.317, 3.439, 20.779], [3.355, 5.185, 22.739], [9.982, 1.7, 21.271], [0.915, 1.7, 22.802], [0.912, 5.2, 22.797], [7.313, 10.449, 22.367], [6.545, 10.264, 15.035], [10.129, 6.944, 17.196], [0.594, 3.45, 20.981], [2.066, 10.446, 22.377], [6.166, 8.695, 22.791], [0.595, 10.447, 20.993], [8.468, 3.116, 18.682], [5.556, 5.213, 17.425], [6.16, 5.198, 22.788], [1.981, 8.597, 17.998], [8.602, 5.206, 22.73], [0.374, 4.969, 17.403], [5.59, 1.786, 17.304], [6.041, 4.849, 15.082], [7.313, 8.593, 18.812], [2.065, 6.942, 22.37], [0.202, 8.964, 16.876], [3.548, 1.107, 16.949], [4.725, 1.699, 21.269], [9.879, 8.797, 19.06], [6.163, 1.705, 22.792], [9.62, 1.585, 19.159], [6.784, 3.575, 17.572], [4.733, 8.693, 21.266], [1.869, 1.621, 15.793], [5.841, 10.449, 20.983], [1.124, 0.285, 17.019], [2.065, 3.446, 22.368], [5.847, 6.944, 20.968], [4.576, 5.214, 19.15], [4.396, 7.424, 15.33], [4.178, 4.219, 15.102], [5.699, 8.679, 17.956], [7.028, 6.05, 14.036], [8.041, 4.711, 16.308], [9.008, 10.059, 16.848], [6.313, 7.521, 14.74], [0.381, 3.967, 12.968], [5.127, 10.054, 13.723], [1.634, 4.865, 13.919], [0.178, 1.768, 14.349], [6.653, 3.147, 14.22], [9.336, 0.876, 15.447], [0.178, 9.101, 14.819], [2.551, 3.423, 14.403], [4.374, 6.87, 17.068], [8.354, 10.109, 14.198]]}, "structure_after_r2SCAN": {"cell_angstrom": [10.5, 10.5, 28.0], "elements": "Si Si Si O Si O Si O O O O Si Si Si Si O O Si O Si Si O O Si O Si O O Si O O Si O Si O Si Si O Si Si Si O O O O O O O O Si O O O O Si O O O O O O O O O O O O O O O O O O Hf Hf O O O O O O O O O Hf O O O O O O O O Hf O O O Hf O Hf O O Hf O Hf Hf Hf O O O Hf O O Hf Hf O O Hf O O Hf Hf O O O Hf Hf O O Hf Hf O Hf O O O O Hf Hf O O Hf O O Li Li Li Mo Li O O O O Mo O Li Li O O O O", "tags": "10111100011101110101110110100110100001000111000001010100100100000101011121111211211122212221211122121122112222222211222211212111121121211212122111111111111111111", "positions_angstrom": [[3.116, 6.947, 12.981], [4.583, 10.281, 6.118], [4.512, 6.14, 10.474], [1.186, 1.849, 11.723], [9.571, 9.371, 13.51], [8.255, 3.989, 10.106], [7.96, 3.932, 8.504], [3.571, 0.845, 5.36], [2.392, 4.998, 7.622], [3.075, 8.384, 13.716], [5.744, 6.813, 9.668], [8.233, 7.66, 11.574], [2.43, 1.911, 5.877], [3.416, 9.985, 13.444], [4.963, 2.961, 10.494], [2.731, 0.829, 9.716], [4.439, 0.126, 7.721], [-0.045, 2.315, 12.703], [9.932, 1.533, 7.376], [7.754, 3.359, 11.525], [9.366, 9.993, 10.703], [4.302, 6.864, 11.907], [4.771, 2.489, 8.899], [2.613, 1.22, 11.269], [4.812, 4.563, 10.64], [3.667, 1.329, 8.523], [3.154, 6.387, 9.68], [2.744, 3.464, 5.449], [8.448, 7.494, 6.675], [9.238, 7.92, 12.832], [2.951, 10.295, 11.935], [3.612, 7.319, 6.405], [3.335, 5.878, 14.185], [7.721, 10.218, 5.937], [0.664, 5.128, 5.756], [2.115, 6.365, 8.454], [6.062, 6.389, 8.144], [6.407, 2.503, 11.08], [2.249, 4.91, 5.997], [8.604, 1.15, 8.23], [9.87, 1.815, 5.773], [3.806, 2.328, 11.461], [10.419, 8.956, 10.0], [8.948, 6.805, 10.401], [9.361, 3.34, 5.435], [0.924, 1.578, 5.308], [7.606, 2.42, 8.045], [9.434, 7.773, 7.953], [8.337, 8.736, 5.635], [10.022, 7.494, 9.399], [4.711, 6.505, 7.284], [0.678, 5.508, 15.161], [7.852, 10.403, 7.549], [7.971, 9.153, 10.947], [9.651, 4.77, 6.179], [9.295, 4.494, 7.752], [0.71, 6.449, 9.199], [6.132, 10.405, 5.591], [3.072, 6.178, 5.349], [7.298, 4.303, 12.75], [4.128, 8.732, 5.819], [7.008, 7.414, 7.369], [8.808, 6.131, 5.845], [6.715, 4.896, 8.133], [2.352, 7.602, 7.415], [10.002, 10.31, 12.187], [8.712, 0.802, 5.193], [1.692, 6.319, 12.468], [2.51, 1.845, 7.504], [9.048, 0.762, 9.746], [6.983, 6.843, 12.16], [8.948, 2.363, 12.085], [8.432, 1.805, 22.545], [3.045, 7.196, 18.488], [8.129, 10.402, 18.529], [1.455, 3.386, 16.844], [5.782, 10.27, 16.733], [8.401, 3.556, 20.59], [2.617, 0.478, 14.371], [8.404, 6.005, 14.686], [0.747, 8.791, 22.618], [4.118, 8.882, 18.98], [6.34, 1.767, 15.168], [1.847, 5.425, 18.376], [4.556, 5.294, 21.074], [8.435, 8.798, 22.554], [8.399, 10.545, 20.598], [9.263, 3.741, 16.81], [5.676, 3.547, 20.778], [3.186, 1.798, 22.556], [8.404, 7.056, 20.589], [4.37, 1.869, 18.938], [0.431, 7.05, 20.789], [2.831, 3.405, 18.442], [6.996, 1.535, 18.42], [9.451, 5.211, 18.927], [3.187, 8.789, 22.545], [7.145, 7.047, 22.171], [1.808, 1.81, 19.012], [9.811, 5.302, 21.076], [4.172, 3.676, 16.779], [7.167, 6.18, 17.384], [7.14, 3.551, 22.171], [3.152, 7.027, 20.596], [8.468, 7.164, 18.49], [2.69, 0.19, 18.435], [9.812, 8.797, 21.087], [3.146, 10.55, 20.6], [3.147, 3.538, 20.591], [3.185, 5.285, 22.551], [9.812, 1.799, 21.083], [0.745, 1.8, 22.613], [0.742, 5.3, 22.608], [7.143, 10.549, 22.179], [6.446, 10.329, 14.907], [9.965, 7.032, 17.022], [0.424, 3.549, 20.792], [1.896, 10.545, 22.188], [5.996, 8.795, 22.602], [0.425, 10.547, 20.805], [8.313, 3.213, 18.5], [5.388, 5.293, 17.242], [5.99, 5.298, 22.6], [1.818, 8.653, 17.846], [8.432, 5.306, 22.541], [0.212, 5.06, 17.215], [5.447, 1.872, 17.132], [5.883, 4.934, 14.918], [7.149, 8.667, 18.625], [1.895, 7.041, 22.181], [0.044, 9.056, 16.781], [3.411, 1.193, 16.795], [4.555, 1.799, 21.08], [9.706, 8.902, 18.866], [5.993, 1.804, 22.604], [9.451, 1.682, 18.966], [6.629, 3.655, 17.378], [4.563, 8.793, 21.078], [1.735, 1.692, 15.668], [5.671, 10.548, 20.794], [1.004, 0.36, 16.895], [1.896, 3.545, 22.179], [5.677, 7.044, 20.78], [4.416, 5.308, 18.961], [4.272, 7.537, 15.187], [4.031, 4.264, 14.931], [5.53, 8.727, 17.759], [6.896, 6.147, 13.934], [7.869, 4.769, 16.157], [8.858, 10.185, 16.681], [6.211, 7.632, 14.624], [0.253, 3.993, 12.791], [5.005, 10.079, 13.628], [1.479, 4.909, 13.752], [0.073, 1.816, 14.24], [6.51, 3.231, 14.095], [9.196, 0.971, 15.294], [0.091, 9.147, 14.73], [2.417, 3.491, 14.245], [4.256, 6.979, 16.9], [8.251, 10.138, 14.056]]}, "run_times": ["melt and quench of 2 cells with the learned potential PET-MAD, 64 runs (161 atoms): 2,026 to 5,312 s each on 4 vCPUs (AMD EPYC, Intel Xeon).", "r²SCAN relaxation, 128 runs (161 atoms): 101 to 1,311 s each on 16 vCPUs (AMD EPYC, Intel Xeon).", "HSE06 single point, 4 runs (161 atoms): 416 to 1,036 s each on 16 vCPUs (AMD EPYC, Intel Xeon)."]}